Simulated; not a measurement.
{"property": "hyperfine couplings of a paramagnetic defect, as ESR and ENDOR would see them", "host": "hexagonal La₂O₃", "formula": "La2O3", "defect": "Y on a site of La next to Y on a site of La", "symbol": "Y_La–Y_La", "charge": -1, "spin_S": "1/2", "method": "Every coupling is calculated by DFT, and not measured, in the plane-wave PAW program VASP 6.6.1 (a patched build), with the tensors as in Szász, Hornos, Marsman and Gali (Phys. Rev. B 88, 075202). Each is under its method's name: the screened hybrid HSE06; DD-PBE0, an unscreened hybrid with a share of 1/ε∞ = 0.225 of exact exchange (with ε∞ from r²SCAN in our DFT code); the meta-GGA r²SCAN; or the GGA PBEsol. With less exact exchange a trapped carrier tends to spread further. The cell has 120 sites, on r²SCAN's lattice from our DFT code, with the Γ point alone, a cutoff of 400 eV and the PAW files La_GW, O and Y_sv. The starting structure and the spin came from an earlier search over sites, shapes and spins, in r²SCAN and HSE06 in our DFT code. HSE06 relaxed it at that spin, aiming at forces under 0.05 eV/Å. Each method was then made self-consistent at that one structure and spin, from HSE06's orbitals. The contact term includes VASP's perturbative term for the core's polarisation at O, which VASP finds with a GGA's potential in every method. It leaves out the frozen core's polarisation at La and Y. No quadrupole coupling is given for La, as the field gradient there depends too much on the PAW file or on spin–orbit coupling. The calculation is scalar-relativistic, with no spin–orbit coupling, and so has no g shift and no orbital term. It has no vibrations either. Nuclear spins, moments and abundances are from EasySpin's table, after Stone (IAEA INDC(NDS)-0658 and 0650).", "lab_check": "For nuclei other than transition-metal guests' own, the method passed its check against 73 measured couplings of 45 centres: HSE06's median error in a coupling's size was 7%, with 65 within 30%. DD-PBE0's was 7%, r²SCAN's 10% and PBEsol's 19%. HSE06's median error in 16 measured quadrupole couplings' sizes was 8%, and 58 of 71 centres had the point group of their source's model. Signs weren't checked, and many of the measured values were read from abstracts or from others' tables. Another 8 measured centres have no finished calculation.", "known_error": "In tests in HSE06 on a few centres, the largest coupling of the atom with the most spin changed by up to 7% in a cell twice as large (5 centres, in SiC, AlN, Si₃N₄ and HfO₂), by up to 3% with a higher cutoff and finer grids (9 centres), and by under 1% when relaxed further (10). In the first two of those tests, weaker couplings changed by up to 11% and 6%. All of those were at the Γ point. For five more centres in smaller cells of InGaZnO₄, In₂O₃ and ZnO, three of them at a mean-value point, the higher cutoff and finer grids changed none by over 4%. In narrower gaps the spin reaches further, and the errors are larger: for Se⁺ in Si, in PBEsol, 512 sites on a mesh changed the nearest Si's coupling by about 20%, and a weaker one by over a factor of two. Each PAW file was tested on a few small radicals or free ions, against all-electron X2C in PySCF in the same functional, with the coupling's operator by our own code. Each isotope below has VASP's error in a for the worst test with s-like spin, and for the worst with pure p or d spin, whose a comes from polarisation alone, where there was such a test. Those errors are percentages of the all-electron HSE06 value, and a positive one lies on the side away from zero. With p or d spin, much of r²SCAN's and PBEsol's difference from HSE06 in a is this error in the core's treatment, so b and the atoms' spins compare the functionals more fairly. The field gradients weren't tested in that way. Quadrupole couplings of B, Zn, Ga, Ge and In may be somewhat off. Searching 61 defects again, with three times the random moves, found a lower state at 7 of their 183 stable charges (4%).", "definitions": "Couplings are for H = S·A·I, with the state's whole spin S, and include the sign of the isotope's magnetic moment. The isotropic part a is the contact term. The axial part b is half of the dipolar principal value of largest size, so an axial tensor has a + 2b along its axis and a − b across it. At g = 2, 28.0 MHz splits a line by 1 mT. Vzz is the electric field gradient's principal value of largest size, and η is |Vxx − Vyy|/|Vzz|. In the methods other than HSE06, b and Vzz are from the principal values whose axes lie nearest to HSE06's. An atom's spin is the net spin, in electrons, of all the space that is nearer to it than to any other atom, so a vacancy's is shared among its neighbours. The parts by angular momentum are those within its PAW sphere, which misses much of a diffuse orbital and can take in some of a neighbour's. Places are in Å from the defect's middle. They and the axes are in the Cartesian frame of the primitive cell below. A small v is a vacancy.", "notes": ["The atom with the most spin lies 5.3 Å from the defect, so the defect's images in the next cells may have helped to set its place."], "structure_in_HSE06": {"in_words": "One Y lies on a 7-fold site of La, with 7 O at 2.23 to 2.78 Å. One Y lies on a 7-fold site of La, with 7 O at 2.22 to 2.95 Å. Those two atoms are 3.76 Å apart.", "atoms_as_element_x_y_z_spin": ["Y 0.02 1.03 -1.57 0.00", "Y -0.02 -1.03 1.57 0.04", "O 0.08 1.09 2.20 0.06", "O 0.01 -1.09 -2.24 0.00", "O -1.84 -2.31 2.06 0.06", "O 1.90 2.18 -2.15 0.00", "O -1.88 2.18 -2.13 0.00", "O 1.89 -2.23 2.07 0.00", "O 0.09 -1.19 3.90 0.06", "O 0.01 1.11 -3.94 0.00", "O -1.68 -0.02 0.01 0.02", "O 1.73 0.00 -0.04 0.00", "O 0.02 3.31 0.02 0.00", "O 0.02 -3.44 -0.14 0.00", "La -0.04 1.07 4.57 0.08", "La -1.92 -2.21 4.51 0.09", "La -1.89 2.17 1.50 0.06", "La 0.02 -1.15 -4.64 0.00", "La 1.94 2.23 1.46 0.01", "La 1.95 2.22 -4.61 0.00", "La -1.89 -2.28 -1.50 0.00", "La 1.92 -2.27 -1.51 0.00", "La -1.94 2.22 -4.61 0.00"]}, "spin_on_all_atoms_by_element": {"HSE06": {"La": 0.47, "O": 0.48, "Y": 0.05}, "DD-PBE0": {"La": 0.47, "O": 0.48, "Y": 0.05}, "r²SCAN": {"La": 0.5, "O": 0.46, "Y": 0.04}, "PBEsol": {"La": 0.51, "O": 0.44, "Y": 0.04}}, "isotopes": {"⁸⁹Y": {"I": "1/2", "γ/2π_MHz/T": -2.095, "natural_abundance_percent": 100.0, "tests_on_radicals": {"with pure d spin": "none", "with s-like spin": {"all_electron_a_in_HSE06_MHz": -782, "VASP's_error_percent": {"HSE06": 3, "r²SCAN": 4, "PBEsol": 3}}, "VASP's_error_in_b_in_HSE06_percent": 8}}, "¹³⁹La": {"I": "7/2", "γ/2π_MHz/T": 6.061, "Q_barn": 0.2, "natural_abundance_percent": 99.91, "tests_on_radicals": {"with pure d spin": "none", "with s-like spin": {"all_electron_a_in_HSE06_MHz": 2920, "VASP's_error_percent": {"HSE06": -8, "r²SCAN": -11, "PBEsol": -17}}, "VASP's_error_in_b_in_HSE06_percent": -2}}, "¹⁷O": {"I": "5/2", "γ/2π_MHz/T": -5.774, "Q_barn": -0.0256, "natural_abundance_percent": 0.038, "tests_on_radicals": {"with s-like spin": {"all_electron_a_in_HSE06_MHz": -275, "VASP's_error_percent": {"HSE06": 3, "r²SCAN": 15, "PBEsol": 6}}, "with pure p spin": {"all_electron_a_in_HSE06_MHz": -58.8, "VASP's_error_percent": {"HSE06": 5, "r²SCAN": 69, "PBEsol": 19}}, "VASP's_error_in_b_in_HSE06_percent": 2}}}, "about_the_shells": "No symmetry was imposed on the runs. The approximate point group has those of the crystal's operations that keep the nearby atoms within 0.07 Å (0.2 Å in a flexible network, if its bonds match), and the main spins and their couplings within 15%, in HSE06 or on a mesh if one was run. Spins and tensors are averaged over it, since the supercell and its k-point often have less symmetry than the defect. Where they split like nuclei by more than that, the group found is too low. A shell is the nuclei of one element that lie about as far from the defect's middle and whose principal values match within about 5% of the largest, by symmetry or by chance. Its values are their mean, and its place, neighbours and axis are those of one of them. Only the defect's own atoms, those with the most spin and the most strongly coupled are given, and none that lies nearly as close to the defect's image in the next cell. The values are for one frozen structure, whose spin can be gathered on fewer atoms than ESR finds. A real centre that hops or tunnels between like distortions shows their average, and one on another of the host's sites may differ.", "approximate_point_group": "C1", "shells": [{"nucleus": "⁸⁹Y", "count": 1, "role": "the defect's own", "place_Å": "-0.02 -1.03 1.57", "from_the_nearest_atom_with_the_most_spin_Å": 5.26, "neighbours": "7 O at 2.22 to 2.95 Å", "spin_on_each_atom": {"HSE06": 0.044, "DD-PBE0": 0.044, "r²SCAN": 0.041, "PBEsol": 0.043}, "spin_in_its_sphere_in_HSE06": {"p": 0.004, "d": 0.031, "f": 0.002}, "isotropic_a_MHz": {"HSE06": 1.95, "DD-PBE0": 1.85, "r²SCAN": 3.33, "PBEsol": 0.86}, "axial_b_MHz": {"HSE06": -0.59, "DD-PBE0": -0.6, "r²SCAN": -0.53, "PBEsol": -0.58}, "principal_values_in_HSE06_MHz": [2.68, 2.39, 0.77], "axis_of_b_in_HSE06": "0.82 -0.45 -0.37"}, {"nucleus": "⁸⁹Y", "count": 1, "role": "the defect's own", "place_Å": "0.02 1.03 -1.57", "from_the_nearest_atom_with_the_most_spin_Å": 7.2, "neighbours": "7 O at 2.23 to 2.78 Å", "spin_on_each_atom": {"HSE06": 0.001, "DD-PBE0": 0.001, "r²SCAN": 0.002, "PBEsol": 0.002}, "spin_in_its_sphere_in_HSE06": {"d": 0.001}, "isotropic_a_MHz": {"HSE06": 0.12, "DD-PBE0": 0.13, "r²SCAN": 0.22, "PBEsol": 0.11}, "axial_b_MHz": {"HSE06": 0.02, "DD-PBE0": 0.02, "r²SCAN": 0.02, "PBEsol": 0.02}, "principal_values_in_HSE06_MHz": [0.15, 0.11, 0.1]}, {"nucleus": "¹³⁹La", "count": 1, "place_Å": "-3.86 -1.17 1.52", "from_the_nearest_atom_with_the_most_spin_Å": 3.73, "neighbours": "7 O at 2.36 to 2.89 Å", "spin_on_each_atom": {"HSE06": 0.064, "DD-PBE0": 0.064, "r²SCAN": 0.064, "PBEsol": 0.062}, "spin_in_its_sphere_in_HSE06": {"p": 0.002, "d": 0.029, "f": 0.008}, "isotropic_a_MHz": {"HSE06": -15.5, "DD-PBE0": -15.4, "r²SCAN": -13.2, "PBEsol": -6.06}, "axial_b_MHz": {"HSE06": 3.14, "DD-PBE0": 3.33, "r²SCAN": 3.08, "PBEsol": 3.42}, "principal_values_in_HSE06_MHz": [-19.5, -17.7, -9.17], "axis_of_b_in_HSE06": "0.75 0.47 0.45"}, {"nucleus": "¹³⁹La", "count": 1, "place_Å": "-5.93 -2.32 4.58", "from_the_nearest_atom_with_the_most_spin_Å": 3.97, "neighbours": "7 O at 2.31 to 2.74 Å", "spin_on_each_atom": {"HSE06": 0.006, "DD-PBE0": 0.006, "r²SCAN": 0.008, "PBEsol": 0.009}, "spin_in_its_sphere_in_HSE06": {"d": 0.003, "f": 0.002}, "isotropic_a_MHz": {"HSE06": 15.4, "DD-PBE0": 15.4, "r²SCAN": 13.5, "PBEsol": 14.1}, "axial_b_MHz": {"HSE06": 0.36, "DD-PBE0": 0.36, "r²SCAN": 0.26, "PBEsol": 0.36}, "principal_values_in_HSE06_MHz": [16.1, 15.1, 14.9], "axis_of_b_in_HSE06": "-0.52 0.85 0.00"}, {"nucleus": "¹³⁹La", "count": 1, "place_Å": "1.94 2.23 1.46", "from_the_nearest_atom_with_the_most_spin_Å": 6.65, "neighbours": "7 O at 2.31 to 2.77 Å", "spin_on_each_atom": {"HSE06": 0.005, "DD-PBE0": 0.005, "r²SCAN": 0.007, "PBEsol": 0.008}, "spin_in_its_sphere_in_HSE06": {"d": 0.003, "f": 0.002}, "isotropic_a_MHz": {"HSE06": 15.1, "DD-PBE0": 15.2, "r²SCAN": 13.5, "PBEsol": 13.7}, "axial_b_MHz": {"HSE06": -0.28, "DD-PBE0": -0.28, "r²SCAN": -0.33, "PBEsol": -0.34}, "principal_values_in_HSE06_MHz": [15.6, 15.1, 14.5]}, {"nucleus": "¹³⁹La", "count": 1, "role": "the one with the most spin in HSE06", "place_Å": "-3.85 1.06 4.51", "neighbours": "7 O at 2.35 to 2.89 Å", "spin_on_each_atom": {"HSE06": 0.103, "DD-PBE0": 0.102, "r²SCAN": 0.101, "PBEsol": 0.092}, "spin_in_its_sphere_in_HSE06": {"s": 0.001, "p": 0.004, "d": 0.045, "f": 0.011}, "isotropic_a_MHz": {"HSE06": -6.49, "DD-PBE0": -6.74, "r²SCAN": 0.43, "PBEsol": 2.65}, "axial_b_MHz": {"HSE06": 5.93, "DD-PBE0": 6.18, "r²SCAN": 5.51, "PBEsol": 5.94}, "principal_values_in_HSE06_MHz": [-13.7, -11.1, 5.36], "axis_of_b_in_HSE06": "0.81 -0.43 -0.40"}, {"nucleus": "¹⁷O", "count": 1, "place_Å": "-1.84 -2.31 2.06", "from_the_nearest_atom_with_the_most_spin_Å": 4.62, "neighbours": "1 Y at 2.27 Å and 3 La at 2.33 to 2.46 Å", "spin_on_each_atom": {"HSE06": 0.058, "DD-PBE0": 0.058, "r²SCAN": 0.053, "PBEsol": 0.047}, "spin_in_its_sphere_in_HSE06": {"p": 0.013}, "isotropic_a_MHz": {"HSE06": -2.5, "DD-PBE0": -2.4, "r²SCAN": -4.04, "PBEsol": -0.48}, "core's_part_of_a_in_HSE06_MHz": 2.3, "axial_b_MHz": {"HSE06": -3.3, "DD-PBE0": -3.33, "r²SCAN": -3.32, "PBEsol": -2.47}, "principal_values_in_HSE06_MHz": [-9.1, 0.83, 0.79], "axis_of_b_in_HSE06": "0.05 0.98 0.20", "quadrupole_coupling_eQVzz/h_MHz": {"HSE06": 0.92, "DD-PBE0": 0.92, "r²SCAN": 0.83, "PBEsol": 0.77}, "η_in_HSE06": 0.63}, {"nucleus": "¹³⁹La", "count": 1, "place_Å": "-1.92 -2.21 4.51", "from_the_nearest_atom_with_the_most_spin_Å": 3.79, "neighbours": "7 O at 2.34 to 2.93 Å", "spin_on_each_atom": {"HSE06": 0.089, "DD-PBE0": 0.089, "r²SCAN": 0.087, "PBEsol": 0.081}, "spin_in_its_sphere_in_HSE06": {"s": 0.001, "p": 0.003, "d": 0.039, "f": 0.01}, "isotropic_a_MHz": {"HSE06": -2.07, "DD-PBE0": -2.32, "r²SCAN": 3.18, "PBEsol": 6.55}, "axial_b_MHz": {"HSE06": 5.03, "DD-PBE0": 5.26, "r²SCAN": 4.72, "PBEsol": 5.04}, "principal_values_in_HSE06_MHz": [-8.33, 7.99, -5.89], "axis_of_b_in_HSE06": "0.00 0.92 -0.39"}], "agreement_between_methods": {"about": "Each is against HSE06. The overlap is 1 − Σ|s − s′|/Σ(|s| + |s′|) over all atoms, and is 1 where their spins are the same. The counts and the mean are over the shells above that have a principal value of 5 MHz or more in HSE06, and the mean is of the changes' sizes, in the principal value whose axis lies nearest to that of HSE06's largest. DD-PBE0 has nearly HSE06's share of exact exchange in this host, so their agreement is little test.", "DD-PBE0": {"overlap_of_the_atoms'_spins": 1.0, "shells_with_the_same_sign_of_a": "6 of 6", "same_strongest_shell": true, "mean_change_in_the_largest_principal_value_percent": 2}, "r²SCAN": {"overlap_of_the_atoms'_spins": 0.95, "shells_with_the_same_sign_of_a": "4 of 6", "same_strongest_shell": true, "mean_change_in_the_largest_principal_value_percent": 28}, "PBEsol": {"overlap_of_the_atoms'_spins": 0.89, "shells_with_the_same_sign_of_a": "4 of 6", "same_strongest_shell": false, "mean_change_in_the_largest_principal_value_percent": 45}}, "host_crystal": {"space_group": "P-3m1", "primitive_cell_Å": ["3.9352 0.0000 0.0000", "-1.9676 3.4080 0.0000", "0.0000 0.0000 6.1270"], "supercell_matrix": [[2, 4, 0], [2, -2, 0], [-1, -2, -2]], "nearest_image_Å": 13.6}, "run_times": ["a rough start in PBEsol or PBEsol+U, an HSE06 relaxation, and the couplings in HSE06 and then in the three other methods, in VASP (120 atoms): 8,385 s on 16 vCPUs (Intel Xeon)."]}